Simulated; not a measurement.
{"material": "amorphous Si₀.₆Be₀.₄O₀.₉₇N₀.₄₂ on 4H-SiC", "family": "amorphous insulators on GaN and silicon carbide", "design": {"channel": "4H-SiC", "host": "Si", "guest": "Be", "share": 0.4, "nitrogen": 0.3}, "what": "one periodic stack of amorphous Si₀.₆Be₀.₄O₀.₉₇N₀.₄₂ and 4H-SiC(0001), with two interfaces", "formula": "Be20C120H24N24O56Si150", "method": "Quenched from the melt with the learned potential PET-MAD, and partly relaxed in r²SCAN with the channel's inner planes held. The barriers use this stack's line-up, HSE06 edges for the channel, and dielectric-dependent PBE0 edges for the vibrating glass. The channel is two mirrored halves, whose backs are capped with hydrogen and face each other across a gap.", "check_against_measurements": {"summary": "Barriers for holes were compared with 18 photoemission values from three groups, mostly of simple oxides on GaN. A change of insulator within one group's values was 0.63 eV off, against 1.03 eV for predicting no change, but among the metal oxides alone it was hardly better than predicting no change. Barriers for electrons failed the same check (1.6 eV off, no better than no change), and oxynitrides, the interface's own dipole and the other properties are unchecked.", "properties": {"barrier for holes": {"bar": "missed, with an error in a change of 0.63 eV, where 0.5 was allowed and predicting no change gives 1.03", "least_change_taken_as_resolved": "0.65 eV"}}, "failed": {"barrier for electrons": "an error in a change of 1.63 eV, against a bar of 0.50 and 1.60 for predicting no change"}}, "known_limit": "Against 12 measured cases on GaN and SiC, ten of this method's conduction edges were within about 0.8 eV, as often high as low. MgO's was about 3 eV too low, and that of an oxide of Al and Ti 1.5 eV too high. So a change in the barrier for electrons between insulators was no better than predicting none.", "caveats": ["By our own rule, a cell is partly crystallised if its cations' strongest Bragg peak is over half a perfect crystal's. Glassy ones have 0.15 to 0.4 of it, and some lie between.", "The hybrid's gaps of these glasses can miss those of real films by about 2 eV either way. Silica's is 9.9 eV against a measured 8.9 (Afanas'ev and Stesmans, 2000), and MgO's barriers on GaN are 2.3 eV for holes and 0.1 for electrons, against a measured 1.2 and 2.8 (Supardan and colleagues, 2019)."], "against_photoemission": "This very pair wasn't compared. In the check's SiO₂ on 4H-SiC, the insulator's conduction edge over the channel's valence edge is 0.13 eV above one group's measured value, and the barrier for holes is 0.88 eV above one group's measured value. Nitrogen moves the valence edge, and this design may miss by another amount.", "quench_ps": 13.8, "partly_crystallised": false, "strongest_bragg_peak_of_the_cations": 0.288, "barriers_ev": {"electrons": 2.321, "holes": 1.497}, "r2scan_gap_at_one_k_point_ev": 2.325, "largest_force_left_ev_angstrom": 0.043, "structure_from_learned_potential": {"lattice_angstrom": [[9.228, 5.328, 0.0], [-9.228, 5.328, 0.0], [0.0, 0.0, 44.711]], "sites_fractional": [["Si", 0.0012, 0.5059, 0.6121], ["Si", 0.1733, 0.8366, 0.6153], ["Si", 0.9976, 0.0004, 0.6142], ["Si", 0.1577, 0.3341, 0.6136], ["Si", 0.3356, 0.6689, 0.6108], ["Si", 0.3316, 0.163, 0.6138], ["Si", 0.4973, 0.5043, 0.6127], ["Si", 0.666, 0.8347, 0.6104], ["Si", 0.5005, 0.0043, 0.6125], ["Si", 0.6701, 0.3442, 0.6143], ["Si", 0.8345, 0.674, 0.6134], ["Si", 0.8276, 0.1615, 0.6116], ["C", 0.1679, 0.6703, 0.5983], ["C", 0.3328, 0.0005, 0.5983], ["C", 0.1652, 0.1694, 0.6011], ["C", 0.329, 0.4967, 0.5989], ["C", 0.5019, 0.8374, 0.5978], ["C", 0.4989, 0.3354, 0.6007], ["C", 0.6651, 0.6673, 0.5977], ["C", 0.8334, 0.9998, 0.5972], ["C", 0.6674, 0.1738, 0.5994], ["C", 0.8349, 0.5065, 0.5991], ["C", 0.0045, 0.8371, 0.6006], ["C", 0.9946, 0.3337, 0.5989], ["Si", 0.1667, 0.6681, 0.5564], ["Si", 0.3326, 0.9993, 0.5566], ["Si", 0.1663, 0.1671, 0.5574], ["Si", 0.3323, 0.4986, 0.5565], ["Si", 0.5004, 0.8343, 0.5561], ["Si", 0.4999, 0.3334, 0.5573], ["Si", 0.6665, 0.6667, 0.5561], ["Si", 0.8334, 0.9997, 0.5559], ["Si", 0.6669, 0.1685, 0.5568], ["Si", 0.8335, 0.5012, 0.5567], ["Si", 0.0012, 0.834, 0.5574], ["Si", 0.9991, 0.3334, 0.5565], ["C", 0.1667, 0.5, 0.5427], ["C", 0.3333, 0.8333, 0.5427], ["C", 0.1667, 1.0, 0.5427], ["C", 0.3333, 0.3333, 0.5427], ["C", 0.5, 0.6667, 0.5427], ["C", 0.5, 0.1667, 0.5427], ["C", 0.6667, 0.5, 0.5427], ["C", 0.8333, 0.8333, 0.5427], ["C", 0.6667, 1.0, 0.5427], ["C", 0.8333, 0.3333, 0.5427], ["C", 0.0, 0.6667, 0.5427], ["C", 0.0, 0.1667, 0.5427], ["Si", 0.1667, 0.5, 0.5003], ["Si", 0.3333, 0.8333, 0.5003], ["Si", 0.1667, 1.0, 0.5003], ["Si", 0.3333, 0.3333, 0.5003], ["Si", 0.5, 0.6667, 0.5003], ["Si", 0.5, 0.1667, 0.5003], ["Si", 0.6667, 0.5, 0.5003], ["Si", 0.8333, 0.8333, 0.5003], ["Si", 0.6667, 1.0, 0.5003], ["Si", 0.8333, 0.3333, 0.5003], ["Si", 0.0, 0.6667, 0.5003], ["Si", 0.0, 0.1667, 0.5003], ["C", 0.1667, 0.6667, 0.4862], ["C", 0.3333, 0.0, 0.4862], ["C", 0.1667, 0.1667, 0.4862], ["C", 0.3333, 0.5, 0.4862], ["C", 0.5, 0.8333, 0.4862], ["C", 0.5, 0.3333, 0.4862], ["C", 0.6667, 0.6667, 0.4862], ["C", 0.8333, 0.0, 0.4862], ["C", 0.6667, 0.1667, 0.4862], ["C", 0.8333, 0.5, 0.4862], ["C", 0.0, 0.8333, 0.4862], ["C", 0.0, 0.3333, 0.4862], ["Si", 0.1667, 0.6667, 0.444], ["Si", 0.3333, 0.0, 0.444], ["Si", 0.1667, 0.1667, 0.444], ["Si", 0.3333, 0.5, 0.444], ["Si", 0.5, 0.8333, 0.444], ["Si", 0.5, 0.3333, 0.444], ["Si", 0.6667, 0.6667, 0.444], ["Si", 0.8333, 0.0, 0.444], ["Si", 0.6667, 0.1667, 0.444], ["Si", 0.8333, 0.5, 0.444], ["Si", 0.0, 0.8333, 0.444], ["Si", 0.0, 0.3333, 0.444], ["C", 1.0, 0.5, 0.43], ["C", 0.1667, 0.8333, 0.43], ["C", 0.0, 0.0, 0.43], ["C", 0.1667, 0.3333, 0.43], ["C", 0.3333, 0.6667, 0.43], ["C", 0.3333, 0.1667, 0.43], ["C", 0.5, 0.5, 0.43], ["C", 0.6667, 0.8333, 0.43], ["C", 0.5, 1.0, 0.43], ["C", 0.6667, 0.3333, 0.43], ["C", 0.8333, 0.6667, 0.43], ["C", 0.8333, 0.1667, 0.43], ["Si", 1.0, 0.5, 0.3877], ["Si", 0.1667, 0.8333, 0.3877], ["Si", 0.0, 0.0, 0.3877], ["Si", 0.1667, 0.3333, 0.3877], ["Si", 0.3333, 0.6667, 0.3877], ["Si", 0.3333, 0.1667, 0.3877], ["Si", 0.5, 0.5, 0.3877], ["Si", 0.6667, 0.8333, 0.3877], ["Si", 0.5, 1.0, 0.3877], ["Si", 0.6667, 0.3333, 0.3877], ["Si", 0.8333, 0.6667, 0.3877], ["Si", 0.8333, 0.1667, 0.3877], ["C", 0.1667, 0.6667, 0.3736], ["C", 0.3333, 0.0, 0.3736], ["C", 0.1667, 0.1667, 0.3736], ["C", 0.3333, 0.5, 0.3736], ["C", 0.5, 0.8333, 0.3736], ["C", 0.5, 0.3333, 0.3736], ["C", 0.6667, 0.6667, 0.3736], ["C", 0.8333, 0.0, 0.3736], ["C", 0.6667, 0.1667, 0.3736], ["C", 0.8333, 0.5, 0.3736], ["C", 0.0, 0.8333, 0.3736], ["C", 0.0, 0.3333, 0.3736], ["H", 0.1667, 0.6667, 0.3496], ["H", 0.3333, 0.0, 0.3496], ["H", 0.1667, 0.1667, 0.3496], ["H", 0.3333, 0.5, 0.3496], ["H", 0.5, 0.8333, 0.3496], ["H", 0.5, 0.3333, 0.3496], ["H", 0.6667, 0.6667, 0.3496], ["H", 0.8333, 0.0, 0.3496], ["H", 0.6667, 0.1667, 0.3496], ["H", 0.8333, 0.5, 0.3496], ["H", 0.0, 0.8333, 0.3496], ["H", 0.0, 0.3333, 0.3496], ["Si", 0.9945, 0.5046, 0.999], ["Si", 0.1662, 0.8371, 0.9998], ["Si", 0.0001, 0.9993, 0.9994], ["Si", 0.1609, 0.3305, 0.9985], ["Si", 0.328, 0.6665, 0.9958], ["Si", 0.3295, 0.1648, 0.0001], ["Si", 0.4994, 0.5009, 0.0006], ["Si", 0.6672, 0.8321, 0.0013], ["Si", 0.5081, 0.0069, 0.9994], ["Si", 0.6649, 0.3325, 0.0009], ["Si", 0.8295, 0.6651, 0.0035], ["Si", 0.8357, 0.1658, 0.0021], ["C", 0.166, 0.6691, 0.0125], ["C", 0.3361, 0.0011, 0.0135], ["C", 0.1644, 0.167, 0.0142], ["C", 0.3295, 0.5, 0.0114], ["C", 0.4976, 0.8327, 0.0118], ["C", 0.4966, 0.3322, 0.0135], ["C", 0.6639, 0.6656, 0.0162], ["C", 0.8339, 0.9978, 0.0148], ["C", 0.6701, 0.1692, 0.0151], ["C", 0.8291, 0.499, 0.0153], ["C", 0.9987, 0.8334, 0.0143], ["C", 1.0, 0.3382, 0.0136], ["Si", 0.1672, 0.6673, 0.0555], ["Si", 0.334, 0.0, 0.0561], ["Si", 0.1661, 0.1669, 0.0563], ["Si", 0.3321, 0.5001, 0.0554], ["Si", 0.4987, 0.8328, 0.0555], ["Si", 0.4991, 0.333, 0.0563], ["Si", 0.6661, 0.6664, 0.0574], ["Si", 0.8339, 0.9994, 0.0567], ["Si", 0.6673, 0.1671, 0.0569], ["Si", 0.8326, 0.4993, 0.057], ["Si", 0.0001, 0.834, 0.0566], ["Si", 0.0004, 0.3347, 0.056], ["C", 0.1667, 0.5, 0.0703], ["C", 0.3333, 0.8333, 0.0703], ["C", 0.1667, 1.0, 0.0703], ["C", 0.3333, 0.3333, 0.0703], ["C", 0.5, 0.6667, 0.0703], ["C", 0.5, 0.1667, 0.0703], ["C", 0.6667, 0.5, 0.0703], ["C", 0.8333, 0.8333, 0.0703], ["C", 0.6667, 1.0, 0.0703], ["C", 0.8333, 0.3333, 0.0703], ["C", 0.0, 0.6667, 0.0703], ["C", 0.0, 0.1667, 0.0703], ["Si", 0.1667, 0.5, 0.1126], ["Si", 0.3333, 0.8333, 0.1126], ["Si", 0.1667, 1.0, 0.1126], ["Si", 0.3333, 0.3333, 0.1126], ["Si", 0.5, 0.6667, 0.1126], ["Si", 0.5, 0.1667, 0.1126], ["Si", 0.6667, 0.5, 0.1126], ["Si", 0.8333, 0.8333, 0.1126], ["Si", 0.6667, 1.0, 0.1126], ["Si", 0.8333, 0.3333, 0.1126], ["Si", 0.0, 0.6667, 0.1126], ["Si", 0.0, 0.1667, 0.1126], ["C", 0.1667, 0.6667, 0.1267], ["C", 0.3333, 0.0, 0.1267], ["C", 0.1667, 0.1667, 0.1267], ["C", 0.3333, 0.5, 0.1267], ["C", 0.5, 0.8333, 0.1267], ["C", 0.5, 0.3333, 0.1267], ["C", 0.6667, 0.6667, 0.1267], ["C", 0.8333, 0.0, 0.1267], ["C", 0.6667, 0.1667, 0.1267], ["C", 0.8333, 0.5, 0.1267], ["C", 0.0, 0.8333, 0.1267], ["C", 0.0, 0.3333, 0.1267], ["Si", 0.1667, 0.6667, 0.169], ["Si", 0.3333, 0.0, 0.169], ["Si", 0.1667, 0.1667, 0.169], ["Si", 0.3333, 0.5, 0.169], ["Si", 0.5, 0.8333, 0.169], ["Si", 0.5, 0.3333, 0.169], ["Si", 0.6667, 0.6667, 0.169], ["Si", 0.8333, 0.0, 0.169], ["Si", 0.6667, 0.1667, 0.169], ["Si", 0.8333, 0.5, 0.169], ["Si", 0.0, 0.8333, 0.169], ["Si", 0.0, 0.3333, 0.169], ["C", 1.0, 0.5, 0.1829], ["C", 0.1667, 0.8333, 0.1829], ["C", 0.0, 0.0, 0.1829], ["C", 0.1667, 0.3333, 0.1829], ["C", 0.3333, 0.6667, 0.1829], ["C", 0.3333, 0.1667, 0.1829], ["C", 0.5, 0.5, 0.1829], ["C", 0.6667, 0.8333, 0.1829], ["C", 0.5, 1.0, 0.1829], ["C", 0.6667, 0.3333, 0.1829], ["C", 0.8333, 0.6667, 0.1829], ["C", 0.8333, 0.1667, 0.1829], ["Si", 1.0, 0.5, 0.2253], ["Si", 0.1667, 0.8333, 0.2253], ["Si", 0.0, 0.0, 0.2253], ["Si", 0.1667, 0.3333, 0.2253], ["Si", 0.3333, 0.6667, 0.2253], ["Si", 0.3333, 0.1667, 0.2253], ["Si", 0.5, 0.5, 0.2253], ["Si", 0.6667, 0.8333, 0.2253], ["Si", 0.5, 1.0, 0.2253], ["Si", 0.6667, 0.3333, 0.2253], ["Si", 0.8333, 0.6667, 0.2253], ["Si", 0.8333, 0.1667, 0.2253], ["C", 0.1667, 0.6667, 0.2394], ["C", 0.3333, 0.0, 0.2394], ["C", 0.1667, 0.1667, 0.2394], ["C", 0.3333, 0.5, 0.2394], ["C", 0.5, 0.8333, 0.2394], ["C", 0.5, 0.3333, 0.2394], ["C", 0.6667, 0.6667, 0.2394], ["C", 0.8333, 0.0, 0.2394], ["C", 0.6667, 0.1667, 0.2394], ["C", 0.8333, 0.5, 0.2394], ["C", 0.0, 0.8333, 0.2394], ["C", 0.0, 0.3333, 0.2394], ["H", 0.1667, 0.6667, 0.2633], ["H", 0.3333, 0.0, 0.2633], ["H", 0.1667, 0.1667, 0.2633], ["H", 0.3333, 0.5, 0.2633], ["H", 0.5, 0.8333, 0.2633], ["H", 0.5, 0.3333, 0.2633], ["H", 0.6667, 0.6667, 0.2633], ["H", 0.8333, 0.0, 0.2633], ["H", 0.6667, 0.1667, 0.2633], ["H", 0.8333, 0.5, 0.2633], ["H", 0.0, 0.8333, 0.2633], ["H", 0.0, 0.3333, 0.2633], ["O", 0.3912, 0.0524, 0.8069], ["Si", 0.3639, 0.0151, 0.6673], ["Be", 0.6613, 0.5313, 0.657], ["O", 0.0343, 0.9511, 0.7948], ["Be", 0.8478, 0.9077, 0.7326], ["Be", 0.0127, 0.2359, 0.8572], ["O", 0.2403, 0.2234, 0.7199], ["N", 0.5129, 0.3297, 0.7355], ["O", 0.4752, 0.9859, 0.7541], ["Be", 0.9176, 0.6082, 0.9477], ["Si", 0.0502, 0.6771, 0.7801], ["O", 0.9298, 0.6627, 0.9153], ["O", 0.6769, 0.8116, 0.9651], ["O", 0.1673, 0.5522, 0.6934], ["O", 0.5796, 0.7055, 0.8621], ["N", 0.9318, 0.6603, 0.808], ["O", 0.4257, 0.4776, 0.8256], ["Si", 0.0961, 0.0808, 0.821], ["O", 0.3558, 0.8569, 0.9192], ["Si", 0.0307, 0.6392, 0.8901], ["Be", 0.5811, 0.0067, 0.8615], ["O", 0.6884, 0.0533, 0.8326], ["Si", 0.367, 0.0822, 0.8415], ["Be", 0.0825, 0.9508, 0.7603], ["O", 0.3099, 0.1444, 0.9636], ["N", 0.3347, 0.6567, 0.6481], ["N", 0.7119, 0.2327, 0.731], ["Si", 0.104, 0.9278, 0.8777], ["Si", 0.3731, 0.0008, 0.9028], ["N", 0.8132, 0.6815, 0.652], ["Si", 0.5232, 0.4013, 0.8289], ["N", 0.2341, 0.7798, 0.7867], ["O", 0.5665, 0.5939, 0.769], ["N", 0.1853, 0.0372, 0.8471], ["Be", 0.4263, 0.7038, 0.8648], ["N", 0.7454, 0.811, 0.8103], ["Si", 0.1712, 0.0063, 0.9467], ["O", 0.3142, 0.6597, 0.9589], ["O", 0.0235, 0.5237, 0.7645], ["O", 0.8134, 0.6571, 0.9657], ["Be", 0.6512, 0.0244, 0.6636], ["O", 0.6866, 0.5398, 0.8391], ["Si", 0.8237, 0.8387, 0.6634], ["Si", 0.627, 0.844, 0.7135], ["Be", 0.2994, 0.4368, 0.8829], ["O", 0.2745, 0.5485, 0.7439], ["O", 0.8153, 0.1288, 0.6481], ["Be", 0.5441, 0.0644, 0.7243], ["O", 0.5254, 0.524, 0.9643], ["O", 0.479, 0.7629, 0.7902], ["N", 0.7, 0.8637, 0.7486], ["O", 0.1289, 0.5943, 0.9096], ["O", 0.8636, 0.3303, 0.6826], ["O", 0.8512, 0.1489, 0.9662], ["N", 0.6656, 0.0144, 0.7003], ["Si", 0.6918, 0.3743, 0.7282], ["Si", 0.6239, 0.7635, 0.7798], ["O", 0.5418, 0.36, 0.795], ["Si", 0.0809, 0.1934, 0.7298], ["O", 0.3451, 0.7244, 0.8406], ["O", 0.0677, 0.2902, 0.7566], ["O", 0.4636, 0.2568, 0.8472], ["O", 0.749, 0.5059, 0.7554], ["Be", 0.6687, 0.6916, 0.8372], ["Be", 0.7778, 0.2238, 0.8384], ["O", 0.0051, 0.7567, 0.7514], ["N", 0.2082, 0.8366, 0.6553], ["O", 0.3262, 0.1322, 0.6498], ["Be", 0.3256, 0.6085, 0.7142], ["Si", 0.3546, 0.1645, 0.7268], ["N", 0.2072, 0.0021, 0.9096], ["Si", 0.8046, 0.1503, 0.8987], ["O", 0.8072, 0.5129, 0.7051], ["Be", 0.4688, 0.6544, 0.6656], ["O", 0.2001, 0.2391, 0.8059], ["Si", 0.0423, 0.3952, 0.6757], ["N", 0.2112, 0.5055, 0.8012], ["Be", 0.9687, 0.1384, 0.6642], ["Be", 0.7842, 0.9818, 0.8267], ["O", 0.1326, 0.3047, 0.9617], ["Be", 0.8972, 0.7979, 0.8051], ["Si", 0.2462, 0.3948, 0.8239], ["O", 0.261, 0.0374, 0.7559], ["O", 0.1547, 0.8581, 0.9634], ["Si", 0.8046, 0.1892, 0.7073], ["N", 0.3823, 0.6277, 0.8989], ["O", 0.659, 0.3233, 0.9644], ["O", 0.108, 0.315, 0.6516], ["O", 0.7592, 0.2375, 0.922], ["N", 0.0182, 0.0147, 0.9595], ["N", 0.4282, 0.009, 0.8667], ["N", 0.5087, 0.0165, 0.6502], ["Si", 0.6692, 0.6664, 0.9511], ["O", 0.6883, 0.3964, 0.6511], ["O", 0.8774, 0.2444, 0.8679], ["Si", 0.3491, 0.961, 0.776], ["O", 0.5137, 0.5281, 0.6501], ["O", 0.1275, 0.7884, 0.8723], ["O", 0.9324, 0.8666, 0.8809], ["O", 0.4878, 0.1494, 0.9194], ["O", 0.79, 0.8439, 0.6995], ["O", 0.915, 0.5349, 0.8654], ["Si", 0.3197, 0.6946, 0.8056], ["Si", 0.2967, 0.6854, 0.9228], ["N", 0.9716, 0.9942, 0.6525], ["N", 0.4815, 0.7021, 0.7001], ["Si", 0.5752, 0.4514, 0.7651], ["O", 0.9552, 0.0879, 0.8349], ["N", 0.1759, 0.3582, 0.8582], ["O", 0.7847, 0.3558, 0.8236], ["N", 0.9843, 0.2159, 0.7007], ["O", 0.5467, 0.039, 0.9637], ["O", 0.4438, 0.4383, 0.8871], ["O", 0.0058, 0.0192, 0.7395], ["Si", 0.142, 0.4635, 0.7658], ["Be", 0.8462, 0.7432, 0.9025], ["O", 0.978, 0.5266, 0.9639], ["Si", 0.8414, 0.5209, 0.8328], ["Si", 0.5337, 0.6086, 0.8941], ["Si", 0.9891, 0.1558, 0.9487], ["O", 0.6704, 0.8331, 0.6482], ["O", 0.664, 0.0022, 0.8896], ["Si", 0.6155, 0.1853, 0.9423], ["Si", 0.1948, 0.6681, 0.6623], ["Be", 0.8387, 0.4604, 0.6716], ["N", 0.4024, 0.0724, 0.7031], ["Be", 0.8787, 0.6187, 0.7348], ["N", 0.684, 0.6745, 0.9146], ["N", 0.02, 0.5246, 0.6511], ["O", 0.9465, 0.1476, 0.9137]]}, "structure_after_r2scan": {"lattice_angstrom": [[9.228, 5.328, 0.0], [-9.228, 5.328, 0.0], [0.0, 0.0, 44.711]], "sites_fractional": [["Si", 0.0014, 0.5039, 0.6121], ["Si", 0.1737, 0.835, 0.6153], ["Si", 0.9982, 0.9988, 0.6145], ["Si", 0.1586, 0.3328, 0.6137], ["Si", 0.3364, 0.6673, 0.611], ["Si", 0.3328, 0.1614, 0.6141], ["Si", 0.4978, 0.5027, 0.6127], ["Si", 0.6668, 0.8342, 0.6105], ["Si", 0.5015, 0.0026, 0.6127], ["Si", 0.6703, 0.3421, 0.6143], ["Si", 0.8342, 0.6721, 0.6135], ["Si", 0.8285, 0.1602, 0.6119], ["C", 0.1682, 0.6686, 0.5983], ["C", 0.3335, 0.9993, 0.5983], ["C", 0.1665, 0.1683, 0.6013], ["C", 0.3296, 0.4957, 0.599], ["C", 0.5021, 0.8358, 0.5979], ["C", 0.4991, 0.3339, 0.6008], ["C", 0.6653, 0.6665, 0.5978], ["C", 0.8342, 0.9989, 0.5972], ["C", 0.6682, 0.1725, 0.5995], ["C", 0.8352, 0.5049, 0.5991], ["C", 0.0047, 0.8355, 0.6006], ["C", 0.9954, 0.3325, 0.599], ["Si", 0.1668, 0.6678, 0.5565], ["Si", 0.3328, 0.9991, 0.5567], ["Si", 0.1665, 0.1669, 0.5576], ["Si", 0.3324, 0.4983, 0.5565], ["Si", 0.5005, 0.834, 0.5562], ["Si", 0.4998, 0.3331, 0.5573], ["Si", 0.6664, 0.6666, 0.5562], ["Si", 0.8336, 0.9995, 0.556], ["Si", 0.6671, 0.1683, 0.5569], ["Si", 0.8337, 0.501, 0.5568], ["Si", 0.0012, 0.8337, 0.5575], ["Si", 0.999, 0.3331, 0.5566], ["C", 0.1667, 0.5, 0.5427], ["C", 0.3333, 0.8333, 0.5427], ["C", 0.1667, 1.0, 0.5427], ["C", 0.3333, 0.3333, 0.5427], ["C", 0.5, 0.6667, 0.5427], ["C", 0.5, 0.1667, 0.5427], ["C", 0.6667, 0.5, 0.5427], ["C", 0.8333, 0.8333, 0.5427], ["C", 0.6667, 1.0, 0.5427], ["C", 0.8333, 0.3333, 0.5427], ["C", 0.0, 0.6667, 0.5427], ["C", 0.0, 0.1667, 0.5427], ["Si", 0.1667, 0.5, 0.5003], ["Si", 0.3333, 0.8333, 0.5003], ["Si", 0.1667, 1.0, 0.5003], ["Si", 0.3333, 0.3333, 0.5003], ["Si", 0.5, 0.6667, 0.5003], ["Si", 0.5, 0.1667, 0.5003], ["Si", 0.6667, 0.5, 0.5003], ["Si", 0.8333, 0.8333, 0.5003], ["Si", 0.6667, 1.0, 0.5003], ["Si", 0.8333, 0.3333, 0.5003], ["Si", 0.0, 0.6667, 0.5003], ["Si", 0.0, 0.1667, 0.5003], ["C", 0.1667, 0.6667, 0.4862], ["C", 0.3333, 0.0, 0.4862], ["C", 0.1667, 0.1667, 0.4862], ["C", 0.3333, 0.5, 0.4862], ["C", 0.5, 0.8333, 0.4862], ["C", 0.5, 0.3333, 0.4862], ["C", 0.6667, 0.6667, 0.4862], ["C", 0.8333, 0.0, 0.4862], ["C", 0.6667, 0.1667, 0.4862], ["C", 0.8333, 0.5, 0.4862], ["C", 0.0, 0.8333, 0.4862], ["C", 0.0, 0.3333, 0.4862], ["Si", 0.1667, 0.6667, 0.444], ["Si", 0.3333, 0.0, 0.444], ["Si", 0.1667, 0.1667, 0.444], ["Si", 0.3333, 0.5, 0.444], ["Si", 0.5, 0.8333, 0.444], ["Si", 0.5, 0.3333, 0.444], ["Si", 0.6667, 0.6667, 0.444], ["Si", 0.8333, 0.0, 0.444], ["Si", 0.6667, 0.1667, 0.444], ["Si", 0.8333, 0.5, 0.444], ["Si", 0.0, 0.8333, 0.444], ["Si", 0.0, 0.3333, 0.444], ["C", 1.0, 0.5, 0.43], ["C", 0.1667, 0.8333, 0.43], ["C", 0.0, 0.0, 0.43], ["C", 0.1667, 0.3333, 0.43], ["C", 0.3333, 0.6667, 0.43], ["C", 0.3333, 0.1667, 0.43], ["C", 0.5, 0.5, 0.43], ["C", 0.6667, 0.8333, 0.43], ["C", 0.5, 1.0, 0.43], ["C", 0.6667, 0.3333, 0.43], ["C", 0.8333, 0.6667, 0.43], ["C", 0.8333, 0.1667, 0.43], ["Si", 1.0, 0.5, 0.3877], ["Si", 0.1667, 0.8333, 0.3877], ["Si", 0.0, 0.0, 0.3877], ["Si", 0.1667, 0.3333, 0.3877], ["Si", 0.3333, 0.6667, 0.3877], ["Si", 0.3333, 0.1667, 0.3877], ["Si", 0.5, 0.5, 0.3877], ["Si", 0.6667, 0.8333, 0.3877], ["Si", 0.5, 1.0, 0.3877], ["Si", 0.6667, 0.3333, 0.3877], ["Si", 0.8333, 0.6667, 0.3877], ["Si", 0.8333, 0.1667, 0.3877], ["C", 0.1667, 0.6667, 0.3736], ["C", 0.3333, 0.0, 0.3736], ["C", 0.1667, 0.1667, 0.3736], ["C", 0.3333, 0.5, 0.3736], ["C", 0.5, 0.8333, 0.3736], ["C", 0.5, 0.3333, 0.3736], ["C", 0.6667, 0.6667, 0.3736], ["C", 0.8333, 0.0, 0.3736], ["C", 0.6667, 0.1667, 0.3736], ["C", 0.8333, 0.5, 0.3736], ["C", 0.0, 0.8333, 0.3736], ["C", 0.0, 0.3333, 0.3736], ["H", 0.1667, 0.6667, 0.3496], ["H", 0.3333, 0.0, 0.3496], ["H", 0.1667, 0.1667, 0.3496], ["H", 0.3333, 0.5, 0.3496], ["H", 0.5, 0.8333, 0.3496], ["H", 0.5, 0.3333, 0.3496], ["H", 0.6667, 0.6667, 0.3496], ["H", 0.8333, 0.0, 0.3496], ["H", 0.6667, 0.1667, 0.3496], ["H", 0.8333, 0.5, 0.3496], ["H", 0.0, 0.8333, 0.3496], ["H", 0.0, 0.3333, 0.3496], ["Si", 0.9952, 0.503, 0.9991], ["Si", 0.1669, 0.8355, 0.9999], ["Si", 0.0011, 0.9983, 0.9994], ["Si", 0.1618, 0.3295, 0.9986], ["Si", 0.3286, 0.6646, 0.9961], ["Si", 0.3301, 0.1634, 1.0], ["Si", 0.4999, 0.4997, 0.0006], ["Si", 0.6679, 0.8309, 0.001], ["Si", 0.5086, 0.005, 0.9994], ["Si", 0.6652, 0.3305, 0.0007], ["Si", 0.8302, 0.6636, 0.0034], ["Si", 0.8364, 0.1646, 0.0019], ["C", 0.1668, 0.6677, 0.0126], ["C", 0.3369, 0.9999, 0.0136], ["C", 0.1655, 0.1661, 0.0143], ["C", 0.3303, 0.4987, 0.0116], ["C", 0.4983, 0.8312, 0.0118], ["C", 0.4973, 0.3312, 0.0134], ["C", 0.6648, 0.6647, 0.016], ["C", 0.8341, 0.9966, 0.0148], ["C", 0.6708, 0.1679, 0.0151], ["C", 0.8292, 0.4974, 0.0152], ["C", 0.9991, 0.832, 0.0142], ["C", 0.0005, 0.3369, 0.0136], ["Si", 0.1672, 0.667, 0.0554], ["Si", 0.3343, 0.9997, 0.0559], ["Si", 0.1663, 0.1667, 0.0562], ["Si", 0.3321, 0.4996, 0.0553], ["Si", 0.4988, 0.8326, 0.0553], ["Si", 0.4991, 0.3327, 0.0561], ["Si", 0.6662, 0.6662, 0.0573], ["Si", 0.8338, 0.999, 0.0566], ["Si", 0.6676, 0.167, 0.0567], ["Si", 0.8324, 0.4989, 0.0568], ["Si", 1.0, 0.8337, 0.0565], ["Si", 0.0004, 0.3346, 0.0559], ["C", 0.1667, 0.5, 0.0703], ["C", 0.3333, 0.8333, 0.0703], ["C", 0.1667, 1.0, 0.0703], ["C", 0.3333, 0.3333, 0.0703], ["C", 0.5, 0.6667, 0.0703], ["C", 0.5, 0.1667, 0.0703], ["C", 0.6667, 0.5, 0.0703], ["C", 0.8333, 0.8333, 0.0703], ["C", 0.6667, 1.0, 0.0703], ["C", 0.8333, 0.3333, 0.0703], ["C", 0.0, 0.6667, 0.0703], ["C", 0.0, 0.1667, 0.0703], ["Si", 0.1667, 0.5, 0.1126], ["Si", 0.3333, 0.8333, 0.1126], ["Si", 0.1667, 1.0, 0.1126], ["Si", 0.3333, 0.3333, 0.1126], ["Si", 0.5, 0.6667, 0.1126], ["Si", 0.5, 0.1667, 0.1126], ["Si", 0.6667, 0.5, 0.1126], ["Si", 0.8333, 0.8333, 0.1126], ["Si", 0.6667, 1.0, 0.1126], ["Si", 0.8333, 0.3333, 0.1126], ["Si", 0.0, 0.6667, 0.1126], ["Si", 0.0, 0.1667, 0.1126], ["C", 0.1667, 0.6667, 0.1267], ["C", 0.3333, 0.0, 0.1267], ["C", 0.1667, 0.1667, 0.1267], ["C", 0.3333, 0.5, 0.1267], ["C", 0.5, 0.8333, 0.1267], ["C", 0.5, 0.3333, 0.1267], ["C", 0.6667, 0.6667, 0.1267], ["C", 0.8333, 0.0, 0.1267], ["C", 0.6667, 0.1667, 0.1267], ["C", 0.8333, 0.5, 0.1267], ["C", 0.0, 0.8333, 0.1267], ["C", 0.0, 0.3333, 0.1267], ["Si", 0.1667, 0.6667, 0.169], ["Si", 0.3333, 0.0, 0.169], ["Si", 0.1667, 0.1667, 0.169], ["Si", 0.3333, 0.5, 0.169], ["Si", 0.5, 0.8333, 0.169], ["Si", 0.5, 0.3333, 0.169], ["Si", 0.6667, 0.6667, 0.169], ["Si", 0.8333, 0.0, 0.169], ["Si", 0.6667, 0.1667, 0.169], ["Si", 0.8333, 0.5, 0.169], ["Si", 0.0, 0.8333, 0.169], ["Si", 0.0, 0.3333, 0.169], ["C", 1.0, 0.5, 0.1829], ["C", 0.1667, 0.8333, 0.1829], ["C", 0.0, 0.0, 0.1829], ["C", 0.1667, 0.3333, 0.1829], ["C", 0.3333, 0.6667, 0.1829], ["C", 0.3333, 0.1667, 0.1829], ["C", 0.5, 0.5, 0.1829], ["C", 0.6667, 0.8333, 0.1829], ["C", 0.5, 1.0, 0.1829], ["C", 0.6667, 0.3333, 0.1829], ["C", 0.8333, 0.6667, 0.1829], ["C", 0.8333, 0.1667, 0.1829], ["Si", 1.0, 0.5, 0.2253], ["Si", 0.1667, 0.8333, 0.2253], ["Si", 0.0, 0.0, 0.2253], ["Si", 0.1667, 0.3333, 0.2253], ["Si", 0.3333, 0.6667, 0.2253], ["Si", 0.3333, 0.1667, 0.2253], ["Si", 0.5, 0.5, 0.2253], ["Si", 0.6667, 0.8333, 0.2253], ["Si", 0.5, 1.0, 0.2253], ["Si", 0.6667, 0.3333, 0.2253], ["Si", 0.8333, 0.6667, 0.2253], ["Si", 0.8333, 0.1667, 0.2253], ["C", 0.1667, 0.6667, 0.2394], ["C", 0.3333, 0.0, 0.2394], ["C", 0.1667, 0.1667, 0.2394], ["C", 0.3333, 0.5, 0.2394], ["C", 0.5, 0.8333, 0.2394], ["C", 0.5, 0.3333, 0.2394], ["C", 0.6667, 0.6667, 0.2394], ["C", 0.8333, 0.0, 0.2394], ["C", 0.6667, 0.1667, 0.2394], ["C", 0.8333, 0.5, 0.2394], ["C", 0.0, 0.8333, 0.2394], ["C", 0.0, 0.3333, 0.2394], ["H", 0.1667, 0.6667, 0.2633], ["H", 0.3333, 0.0, 0.2633], ["H", 0.1667, 0.1667, 0.2633], ["H", 0.3333, 0.5, 0.2633], ["H", 0.5, 0.8333, 0.2633], ["H", 0.5, 0.3333, 0.2633], ["H", 0.6667, 0.6667, 0.2633], ["H", 0.8333, 0.0, 0.2633], ["H", 0.6667, 0.1667, 0.2633], ["H", 0.8333, 0.5, 0.2633], ["H", 0.0, 0.8333, 0.2633], ["H", 0.0, 0.3333, 0.2633], ["O", 0.3928, 0.0396, 0.8067], ["Si", 0.3667, 0.0109, 0.6673], ["Be", 0.6609, 0.5272, 0.6579], ["O", 0.0335, 0.9391, 0.7947], ["Be", 0.8475, 0.8976, 0.7328], ["Be", 0.0124, 0.2232, 0.8571], ["O", 0.2389, 0.2125, 0.7202], ["N", 0.5112, 0.319, 0.7358], ["O", 0.4751, 0.9741, 0.7537], ["Be", 0.9138, 0.6002, 0.9476], ["Si", 0.0486, 0.6643, 0.7801], ["O", 0.9278, 0.6524, 0.915], ["O", 0.6788, 0.8096, 0.9649], ["O", 0.1678, 0.5489, 0.6936], ["O", 0.5763, 0.6941, 0.8621], ["N", 0.9299, 0.6477, 0.8079], ["O", 0.4267, 0.4662, 0.8259], ["Si", 0.0971, 0.0695, 0.8207], ["O", 0.3559, 0.8488, 0.9194], ["Si", 0.0304, 0.6291, 0.8902], ["Be", 0.5825, 0.9962, 0.8617], ["O", 0.688, 0.0406, 0.8327], ["Si", 0.3674, 0.0694, 0.8412], ["Be", 0.0818, 0.9397, 0.7603], ["O", 0.311, 0.1417, 0.9636], ["N", 0.3332, 0.6518, 0.6484], ["N", 0.7103, 0.2229, 0.7307], ["Si", 0.1043, 0.9187, 0.8777], ["Si", 0.3734, 0.9923, 0.9027], ["N", 0.8117, 0.6784, 0.6519], ["Si", 0.5235, 0.3891, 0.8291], ["N", 0.2332, 0.7671, 0.7862], ["O", 0.5646, 0.5825, 0.7694], ["N", 0.1856, 0.0248, 0.8467], ["Be", 0.4223, 0.6916, 0.865], ["N", 0.7445, 0.7987, 0.8106], ["Si", 0.1726, 0.0037, 0.9467], ["O", 0.3144, 0.6548, 0.9592], ["O", 0.0224, 0.5109, 0.7647], ["O", 0.8138, 0.654, 0.9655], ["Be", 0.6509, 0.0075, 0.6633], ["O", 0.6862, 0.5277, 0.8395], ["Si", 0.825, 0.8362, 0.6636], ["Si", 0.6258, 0.8337, 0.714], ["Be", 0.298, 0.4223, 0.8832], ["O", 0.2709, 0.5312, 0.7436], ["O", 0.8181, 0.1272, 0.6483], ["Be", 0.5445, 0.0554, 0.7242], ["O", 0.5257, 0.5228, 0.9642], ["O", 0.4781, 0.7516, 0.7905], ["N", 0.6994, 0.8517, 0.7489], ["O", 0.1288, 0.5854, 0.91], ["O", 0.8653, 0.3256, 0.6829], ["O", 0.854, 0.1478, 0.9661], ["N", 0.6662, 0.0044, 0.7002], ["Si", 0.6894, 0.364, 0.7283], ["Si", 0.6234, 0.7525, 0.7802], ["O", 0.5421, 0.3486, 0.7951], ["Si", 0.0797, 0.1832, 0.7298], ["O", 0.3406, 0.7103, 0.8407], ["O", 0.0639, 0.2759, 0.7571], ["O", 0.4635, 0.244, 0.8471], ["O", 0.7477, 0.4948, 0.7556], ["Be", 0.664, 0.678, 0.8371], ["Be", 0.7771, 0.2111, 0.838], ["O", 0.0025, 0.7446, 0.7515], ["N", 0.2103, 0.8332, 0.6552], ["O", 0.3303, 0.1294, 0.65], ["Be", 0.3233, 0.5991, 0.7146], ["Si", 0.3534, 0.154, 0.7271], ["N", 0.2077, 0.9958, 0.9096], ["Si", 0.8063, 0.1445, 0.8987], ["O", 0.8046, 0.5049, 0.7051], ["Be", 0.4611, 0.6411, 0.6663], ["O", 0.202, 0.2274, 0.8057], ["Si", 0.043, 0.3916, 0.6759], ["N", 0.2113, 0.4925, 0.8012], ["Be", 0.9682, 0.1349, 0.6641], ["Be", 0.7841, 0.9694, 0.8265], ["O", 0.1342, 0.3039, 0.9618], ["Be", 0.8961, 0.7855, 0.805], ["Si", 0.2472, 0.3822, 0.824], ["O", 0.2599, 0.0253, 0.7559], ["O", 0.1562, 0.8566, 0.9636], ["Si", 0.8037, 0.1805, 0.707], ["N", 0.3812, 0.6175, 0.8994], ["O", 0.6588, 0.3186, 0.9641], ["O", 0.11, 0.3136, 0.6517], ["O", 0.7598, 0.2321, 0.9216], ["N", 0.0202, 0.0136, 0.9595], ["N", 0.4288, 0.9976, 0.8668], ["N", 0.5108, 0.0109, 0.6504], ["Si", 0.6697, 0.6638, 0.951], ["O", 0.6892, 0.3931, 0.6511], ["O", 0.8776, 0.2346, 0.8673], ["Si", 0.3491, 0.9484, 0.7758], ["O", 0.513, 0.5246, 0.6503], ["O", 0.1282, 0.7793, 0.873], ["O", 0.9325, 0.8573, 0.8805], ["O", 0.4877, 0.1418, 0.9192], ["O", 0.7895, 0.8355, 0.6997], ["O", 0.9166, 0.5244, 0.8653], ["Si", 0.318, 0.6819, 0.8056], ["Si", 0.2967, 0.6771, 0.923], ["N", 0.9731, 0.9913, 0.6527], ["N", 0.4802, 0.6913, 0.7005], ["Si", 0.5738, 0.4404, 0.7654], ["O", 0.9558, 0.0768, 0.8346], ["N", 0.1764, 0.3433, 0.8583], ["O", 0.7833, 0.3436, 0.8236], ["N", 0.985, 0.2091, 0.7007], ["O", 0.5491, 0.0357, 0.9638], ["O", 0.4442, 0.428, 0.8876], ["O", 0.0046, 0.0089, 0.7395], ["Si", 0.1401, 0.4498, 0.766], ["Be", 0.846, 0.734, 0.9021], ["O", 0.978, 0.5236, 0.964], ["Si", 0.8407, 0.5087, 0.8328], ["Si", 0.5324, 0.5987, 0.8944], ["Si", 0.992, 0.1548, 0.9487], ["O", 0.6737, 0.8378, 0.6485], ["O", 0.6664, 0.9948, 0.8901], ["Si", 0.6163, 0.1805, 0.9421], ["Si", 0.1937, 0.6641, 0.6624], ["Be", 0.8377, 0.4533, 0.672], ["N", 0.4035, 0.0647, 0.7033], ["Be", 0.8755, 0.6093, 0.7349], ["N", 0.6842, 0.6677, 0.9146], ["N", 0.0196, 0.5206, 0.6513], ["O", 0.9503, 0.1467, 0.9137]]}, "definitions": "The barrier for holes is the channel's valence edge less the insulator's, and that for electrons is the insulator's conduction edge less the channel's. By our own rule, the glass's valence edge passes over one filled level for every 20 anions, which in oxides usually puts it 0.2 to 0.7 eV under the highest, and with nitrogen can put it further. Its conduction edge passes over up to as many empty levels that are spread over fewer than ten atoms.", "run_times": ["r²SCAN and HSE06 on the channel's crystal (8 atoms): 8 s on 16 vCPUs (Intel Xeon).", "melt, quench and vibrations of the glass with PET-MAD, 6 runs (131 atoms): 2,551 to 3,394 s each on 4 vCPUs (AMD EPYC).", "r²SCAN relaxation of the glass in the DFT code, 6 runs (131 atoms): 163 to 648 s each on 16 vCPUs (AMD EPYC, Intel Xeon).", "levels of the glass in the DFT code, once with HSE06 and twice with dielectric-dependent PBE0, 6 runs (131 atoms): 160 to 333 s each on 16 vCPUs (AMD EPYC, Intel Xeon).", "melt and quench of the insulator on the channel with PET-MAD, 10 runs (298 atoms): 1,390 to 1,984 s each on 16 vCPUs (AMD EPYC).", "r²SCAN relaxation of the stack in the DFT code, 10 runs (394 atoms): 148 to 304 s each on 16 vCPUs (AMD EPYC, Intel Xeon)."]}